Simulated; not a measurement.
{"formula": "ScZrCoRu", "space_group": "F-43m", "property": "Bader charges", "method": {"name": "r²SCAN, with Bader's analysis of the density", "program": "our DFT code", "known_error": "In our tests on over 100 crystals, our DFT code's and VASP's mean charges of an element differed by 0.01 e in the median, and by about 0.3 e at most, in perchlorates, where our DFT code's match a calculation with all the electrons."}, "notes": ["A Bader charge is not an oxidation state: in a salt it's usually smaller, and in an alloy it also counts how the atoms share the space.", "Our own script averages the atoms' charges, and gives any maximum of the density on a bond between two like atoms of a non-metal or metalloid to those atoms.", "Electrons between the atoms, as in an electride, count as an atom's unless the density has a maximum there.", "The remaining notes are on the crystal's structure and ground state.", "r²SCAN puts the magnetic metals Cr, Fe and Co too low in energy beside many of their compounds, so one that has been made can seem unstable, most of all where that element is among its competing phases.", "r²SCAN can give a metal moments that are too large, or that the real one lacks, and can choose the wrong order."], "values": {"mean_charges_e": {"Sc": 1.5, "Zr": 1.42, "Co": -1.02, "Ru": -1.9}, "mean_basin_volumes_Å3": {"Sc": 10.2, "Zr": 13.9, "Co": 17.7, "Ru": 23.9}}, "structure": {"cell": {"a": 6.407}, "sites": [["Sc", "4a", 0, 0, 0], ["Zr", "4b", 0.5, 0.5, 0.5], ["Co", "4c", 0.25, 0.25, 0.25], ["Ru", "4d", 0.75, 0.75, 0.75]], "relaxed_in": "r²SCAN", "starting_structure": "a calculated one from the Alexandria database"}, "ground_state": {"method": "r²SCAN", "program": "our DFT code", "energy_above_hull_meV_per_atom": 11, "magnetic_order": "antiferromagnetic"}, "run_times": {"this_property": ["Our DFT code, r²SCAN single point with Bader charges (8 atoms, 640 k-points, spin-polarised): 3.0 min on 4 vCPUs (Intel Xeon)."]}}